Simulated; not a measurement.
{"film": "amorphous La₂O₃", "guest": "Ca", "method": "Plane-wave PAW DFT in our DFT code, at Γ, in fixed periodic cells with one added atom of the guest. Many starts were proposed by a learned potential, and r²SCAN found every structure here, with a cutoff of 330 eV, coarse grids and a held total spin. Energies are single points at those structures, with a free spin and the program's search for lower electronic states, in r²SCAN, r²SCAN+rVV10 and PBEsol at 570 eV, and in HSE06 and DD-PBE0 at 510 eV. (The cutoffs are smooth, and the program's warnings quote their upper ends, 10% higher.) Another method may prefer another site, spin or path than r²SCAN's. DD-PBE0 is PBE0 with 1/ε∞ of exact exchange, here 0.24. A full shell with a wide gap was tested for a magnetic state only in r²SCAN. There is no spin–orbit coupling, and no thermal or zero-point term. A cell's highest filled and lowest empty Kohn–Sham levels are given where they lie at the guest, shifted for its images, which can put them outside the gap.", "cells": "The film is modelled by 6 periodic cells, with no surface, which were chosen from 9 for a low energy and a wide gap. First the learned potential PET-MAD-S 1.6 quenched them from the melt at a median rate of about 400 K/ps, with springs to keep hot anions from pairing. r²SCAN, in an earlier build of our DFT code, then aged each by keeping whichever of over 100 local disturbances lowered it, and r²SCAN+rVV10 relaxed it to zero stress. This record uses 2 of them. Cell 2 is left out, as its film partly crystallised during the searches.", "check_against_measurements": "We found no measured energy of solution or charge level to check these against. Ten ions' bonds in silica, two silicate glasses and As₂Se₃ were a mean of 3.7% from those in X-ray absorption, and mostly too long, which missed our mark of 3%. The measured ions have compensating charges nearby, which these lack, and six are in a glass of another composition.", "known_errors": "Cells scatter by a median 0.14 eV, and in 10 trials another seed's first search moved the stablest energy by a mean of 0.15 eV (each about 6% of a typical one), and at worst by 0.65 eV. In cells four times as large, 9 energies at charge +1 moved by a mean of 0.02 eV (about 1%), 16 at +2 by 0.10 eV (2%), and 10 at higher charges by 0.25 eV (5%), and at worst by 0.53 eV. About a tenth of charged sites have a potential that is centred away from the guest, and can be further off. VASP's r²SCAN, at the same structures, differed from 21 energies of solution by a mean of 0.04 eV (1.5%). A search twice as hard found a site over 0.1 eV lower for 16 of 81 charges, and ended that much higher for 3. Real films have rarer and deeper sites, and other defects, than a few small cells do, and their density may differ.", "film_alone": {"atoms_in_a_cell": {"La": 42, "O": 63}, "density_g_per_cm3": 6.2, "r²SCAN_permittivity_at_Γ_as_a_median_of_three_cells": {"static": 26.45, "optical": 4.24}, "gap_at_Γ_eV": {"r²SCAN": 3.77, "r²SCAN+rVV10": 3.68, "PBEsol": 3.3, "HSE06": 4.79, "DD-PBE0": 5.44}}, "definitions": "An energy of solution is that of moving one atom from its own crystal (fcc Ca, relaxed in each semilocal method on a dense mesh), or from the vacuum, to the lowest site found in a cell. Any electrons go to or from the middle of that method's gap. A real contact sets another Fermi level, and each eV higher adds the charge × 1 eV, so a negative energy needn't mean that the metal dissolves. A charge is the whole cell's, and needn't be the guest's oxidation state. Its images are corrected by Kumagai and Oba's scheme. Charges from 0 to +2 were tried. A learned potential relaxed over 100 starts in a cell, in its voids and its bonds, and at each charge r²SCAN relaxed the lowest few and some others. In cell 2 r²SCAN also started from low sites found there for Ir and Pt. In cell 3 r²SCAN also started from low sites found there for Mo, Pt, Zn and Cd. The guest replaces no atom, so a slow reaction with the film could end lower. A charge has values only if r²SCAN leaves no loose electron, hole or spin in the film in at least half of the cells, though the film's own bonds may take up or give a pair of electrons. A level under 0 or over the gap lies in a band. Two of the film's atoms count as bonded up to 0.33 Å over their covalent radii's sum, unless both are Si, Ge, B or P and they share two or more N, O or C neighbours. A bond is listed as broken or made only if their distance also changes by over 0.5 Å, and a metal's contacts with metals, Si or Ge aren't listed.", "stablest_charge_at_mid-gap": {"r²SCAN": "+2", "r²SCAN+rVV10": "+2", "PBEsol": "+2", "HSE06": "+2", "DD-PBE0": "+2"}, "its_mean_energy_of_solution_eV": {"from_its_crystal": {"r²SCAN": -3.56, "r²SCAN+rVV10": -3.86, "PBEsol": -3.45}, "from_the_free_atom": {"r²SCAN": -5.66, "r²SCAN+rVV10": -6.09, "PBEsol": -5.56, "HSE06": -5.46, "DD-PBE0": -5.5}}, "methods_agree_on": {"the_sign_from_its_crystal": true, "the_sign_from_the_free_atom": true}, "by_charge": {"+2": {"mean_from_its_crystal_eV": {"r²SCAN": -3.56, "r²SCAN+rVV10": -3.86, "PBEsol": -3.45}, "mean_from_the_free_atom_eV": {"r²SCAN": -5.66, "r²SCAN+rVV10": -6.09, "PBEsol": -5.56, "HSE06": -5.46, "DD-PBE0": -5.5}, "r²SCAN_lowest_sites": {"cell 1": {"from_its_crystal_eV": -3.69, "charge_correction_in_that_eV": 0.28, "film's_bonds_changed": {"broken": {"La–O": 31}, "made": {"La–O": 32}}, "neighbours_Å": "O 2.24, O 2.31, O 2.32, O 2.35, O 2.36", "guest's_Bader_charge_e": 1.51, "cell's_moment_μB": 0, "atoms_within_3.6_Å_of_the_guest_xyz": "O 1.38 1.38 -1.09; O -0.30 1.66 1.59; O 1.51 -1.29 1.19; O 0.04 -1.49 -1.81; O -2.34 0.10 -0.30; La 3.25 0.35 0.10; La -2.28 0.20 2.43; La -1.90 -0.35 -2.91; La -2.06 2.81 -0.38; La 1.70 -3.14 -0.43"}, "cell 3": {"from_its_crystal_eV": -3.42, "charge_correction_in_that_eV": 0.19, "film's_bonds_changed": {"broken": {"La–O": 8}, "made": {"La–O": 7}}, "neighbours_Å": "O 2.24, O 2.25, O 2.33, O 2.44, O 2.46, O 2.55, La 3.11", "guest's_Bader_charge_e": 1.54, "cell's_moment_μB": 0, "atoms_within_3.6_Å_of_the_guest_xyz": "O -0.28 -1.44 -1.70; O -1.20 1.68 -0.90; O -1.31 -0.40 1.88; O 1.41 -1.73 1.00; O 1.99 0.70 -1.27; O 1.04 1.59 1.70; La 2.98 0.18 0.87; La -1.04 2.90 1.10; La 0.82 -3.14 -0.78"}}}}, "charges_with_no_value": {"0": "In r²SCAN an electron lies in the film, away from the guest, in most or all of the cells.", "+1": "In r²SCAN an electron lies in the film, away from the guest, in most or all of the cells."}, "doubts": ["Some of these results are doubtful; see the notes after them."], "notes_on_the_results": {"doubts": ["At charge +2 in cell 1, the film ends 0.31 eV lower in r²SCAN once the guest is taken out again, and that gain isn't counted."]}, "run_times": ["the guest's starting places, by geometry alone, 2 runs: 11 s each on 4 vCPUs (Intel Xeon).", "relaxations with a learned potential, and not DFT, 12 runs (106 atoms): 5 to 20 s each on one shared H100.", "relaxations at each charge, in r²SCAN at the searches' cutoff, in our DFT code, 2 runs (106 atoms): 1,728 to 7,638 s each on 8 vCPUs (AMD EPYC 9755, Intel Xeon).", "relaxations at each charge, in r²SCAN at the searches' cutoff, in our DFT code, 3 runs (106 atoms): 2 to 1,338 s each on 4 vCPUs (AMD EPYC 9755).", "single points in r²SCAN, then r²SCAN+rVV10, then PBEsol, with the search for lower states, in our DFT code, 4 runs (105 to 106 atoms): 85 to 184 s each on 8 vCPUs (AMD EPYC, AMD EPYC 9755).", "single points in HSE06, then DD-PBE0, with the search for lower states, in our DFT code, 2 runs (105 atoms): 14 to 15 s each on one H200.", "relaxations of the film with the guest taken out, in r²SCAN at the searches' cutoff, in our DFT code, 2 runs (105 atoms): 160 to 421 s each on 4 vCPUs (AMD EPYC 9755).", "single points in r²SCAN, with the search for lower states, in our DFT code, 2 runs (105 atoms): 81 to 100 s each on 8 vCPUs (AMD EPYC 9755).", "single points in HSE06, then DD-PBE0, with the search for lower states, in our DFT code, 2 runs (106 atoms): 16 s each on one H100.", "the free atom in r²SCAN, in our DFT code (1 atoms): 54 s on 8 vCPUs (AMD EPYC).", "the free atom in r²SCAN+rVV10, in our DFT code (1 atoms): 56 s on 8 vCPUs (AMD EPYC).", "the free atom in PBEsol, in our DFT code (1 atoms): 7 s on 8 vCPUs (AMD EPYC).", "the free atom in HSE06, in our DFT code (1 atoms): 33 s on 8 vCPUs (AMD EPYC).", "the free atom in DD-PBE0, in our DFT code (1 atoms): 71 s on 8 vCPUs (AMD EPYC).", "the guest's own crystal, relaxed in r²SCAN, in our DFT code (1 atoms): 35 s on 8 vCPUs (AMD EPYC).", "the guest's own crystal, relaxed in r²SCAN+rVV10, in our DFT code (1 atoms): 47 s on 8 vCPUs (AMD EPYC).", "the guest's own crystal, relaxed in PBEsol, in our DFT code (1 atoms): 14 s on 8 vCPUs (AMD EPYC)."]}